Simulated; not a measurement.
{"material": "amorphous Ti₄₅Hf₃₄Nb₂₁ oxide", "family": "optical oxide films and glasses", "design": {"base": "Ti", "second": "Hf", "second_percent": 34, "third": "Nb", "third_percent": 21, "fourth": null, "fourth_percent": 0}, "nominal_atomic_percent": {"Hf": 10.95, "Nb": 6.76, "O": 67.79, "Ti": 14.49}, "method": "One cell of this glass, which learned potentials quenched from the melt and DFT then relaxed. One cell's values scatter about the glass's. Springs kept the hot anions from pairing. So fast a quench leaves more disorder than a real glass has, and the composition may really crystallise or unmix. VASP then calculated the cells in r²SCAN+rVV10 at one k-point, without spin. A cell counts as relaxed if no force is over 0.15 eV/Å. A learned potential proposes how the ions follow a strain or a field, and directions in which it slides are pinned. That can leave one cell's modulus a fifth too high. The moduli are Voigt's averages, an upper bound. Neighbours are counted within 1.32 times the cation's usual distance to its three nearest anions, and their means are over the cations. The mean bond length averages each kind of bond's median. The formation energy is from the elements' crystals and molecules, whose runs had their own cutoff and k-meshes, with no correction. The electrons' responses are plain r²SCAN's. The spectrum is of independent electrons on a finer mesh, with the empty bands raised by HSE06's shift. Tauc's line is fitted where α is 30,000 to 200,000 per cm, and no gap is given where it ends well below the cells' lowest transitions. The index is at 633 nm, from ε∞ in a finite field, with that spectrum's dispersion.", "check_against_measurements": {"summary": "Against measurements on dense films and bulk glasses of oxides and oxynitrides, this method's mean error, and its root-mean-square error in a change, were: density 1% low and 5% (45 cases); Young's modulus 18% low and 21% (29 cases); index 1% high and 3% (34 cases); dielectric constant κ 3% low and 37% (76 cases); Tauc gap 13% low and 23% (31 cases, and 1 with no value). Over amorphous materials of all sorts, they were 1% high and 2% for 50 bond lengths, and 1% high and 13% for 53 coordination numbers. No formation energy or thermal conductivity was compared.", "properties": {"density": {"bar": "met", "least_change_taken_as_resolved": "12%"}, "Young's modulus": {"bar": "missed, with an error in a change of 21% (23% among films), against a bar of 11% and 64% for predicting no change", "least_change_taken_as_resolved": "26%"}, "refractive index": {"bar": "missed, with an error in a change of 4.1% among films, against a bar of 3.5% and 19% for predicting no change", "least_change_taken_as_resolved": "7%"}, "dielectric constant κ": {"bar": "missed, with an error in a change of 37% (45% among films), against a bar of 15% and 90% for predicting no change", "least_change_taken_as_resolved": "57%"}, "Tauc gap": {"bar": "missed, with an error in a change of 23%, against a bar of 9% and 39% for predicting no change", "least_change_taken_as_resolved": "26%"}, "mean bond length": {"bar": "missed, with an error in a change of 2.7% among films, against a bar of 2% and 22% for predicting no change", "least_change_taken_as_resolved": "4%"}, "mean coordination number": {"bar": "missed, with an error in a change of 13% (15% among films), against a bar of 10% and 69% for predicting no change", "least_change_taken_as_resolved": "17%"}}}, "atoms_in_the_cell": {"Hf": 11, "Nb": 6, "O": 67, "Ti": 15}, "density_g_per_cm3": 5.899, "youngs_modulus_gpa": 107.96, "mean_coordination": 5.844, "mean_bond_length_angstrom": 2.006, "formation_energy_ev_per_atom": -3.358, "static_dielectric_constant": 21.862, "refractive_index": 2.223, "tauc_gap_ev": 4.352, "bulk_modulus_gpa": 78.872, "shear_modulus_gpa": 42.442, "electronic_dielectric_constant": 4.714, "hse06_gap_between_levels_at_gamma_ev": 4.278, "failures": [], "structure_from_the_learned_potential": {"cubic_cell_side_angstrom": 10.723, "positions_angstrom": {"Hf": [[8.319, 2.674, 4.824], [2.924, 8.713, 9.295], [8.296, 7.227, 0.854], [2.882, 0.261, 6.84], [5.423, 9.536, 1.24], [0.632, 7.605, 2.406], [10.497, 7.757, 9.231], [5.133, 0.993, 9.329], [0.255, 0.758, 9.539], [4.501, 6.514, 0.932], [2.735, 5.449, 8.463]], "Nb": [[5.331, 8.641, 4.439], [1.506, 5.111, 0.804], [8.944, 10.43, 2.232], [1.314, 0.223, 2.015], [4.032, 3.186, 6.249], [1.331, 7.969, 6.162]], "O": [[1.087, 4.644, 9.578], [2.988, 0.499, 2.739], [10.449, 8.191, 7.135], [9.633, 6.041, 8.467], [1.519, 9.162, 1.504], [8.941, 7.247, 5.021], [3.944, 8.448, 0.245], [6.019, 9.803, 9.895], [2.423, 3.712, 7.353], [9.353, 10.219, 5.742], [9.088, 0.168, 8.848], [8.564, 0.954, 3.604], [8.895, 4.633, 5.494], [1.688, 7.119, 9.192], [7.035, 9.234, 4.875], [2.653, 8.921, 7.19], [8.499, 5.295, 0.021], [8.411, 5.933, 2.528], [4.459, 1.756, 7.483], [3.224, 5.318, 10.509], [7.469, 3.41, 1.316], [4.569, 2.452, 2.52], [2.786, 1.908, 5.503], [4.622, 8.218, 2.748], [9.305, 8.421, 2.14], [6.78, 0.504, 8.059], [4.532, 0.535, 0.591], [3.47, 10.599, 8.799], [4.223, 7.139, 8.595], [0.467, 5.402, 2.594], [8.688, 8.432, 9.972], [4.199, 10.253, 5.288], [1.197, 1.325, 7.81], [7.792, 2.456, 6.711], [0.881, 9.537, 9.459], [6.367, 6.867, 4.183], [7.394, 10.145, 1.342], [9.719, 2.413, 9.476], [10.707, 9.991, 3.284], [1.319, 10.283, 5.63], [6.695, 2.297, 9.727], [2.372, 6.644, 1.638], [10.446, 3.917, 0.69], [2.168, 3.593, 1.777], [10.61, 6.857, 0.445], [7.445, 8.559, 7.532], [1.939, 6.348, 6.747], [1.232, 7.725, 4.319], [4.555, 4.885, 7.409], [8.034, 4.017, 8.692], [7.017, 4.073, 4.007], [10.198, 2.021, 5.615], [10.38, 3.897, 7.551], [10.097, 0.413, 0.945], [1.733, 1.198, 0.365], [4.129, 4.446, 4.825], [9.588, 3.425, 3.285], [6.37, 7.608, 0.962], [4.051, 2.668, 10.186], [4.68, 7.587, 5.915], [5.551, 10.508, 3.149], [5.754, 5.336, 10.396], [4.934, 5.223, 2.331], [1.134, 3.95, 4.979], [5.37, 2.223, 4.946], [0.733, 1.651, 3.306], [7.066, 5.985, 6.916]], "Ti": [[8.952, 4.286, 1.785], [6.956, 4.106, 10.37], [8.61, 5.06, 7.243], [0.768, 3.6, 3.33], [0.815, 2.978, 6.615], [4.448, 0.921, 3.956], [8.458, 8.71, 5.968], [10.661, 0.378, 4.838], [5.231, 3.917, 3.471], [7.823, 5.938, 4.325], [5.326, 6.553, 7.232], [8.038, 1.886, 8.412], [3.487, 2.064, 0.97], [9.967, 4.275, 9.567], [7.561, 9.701, 8.91]]}}, "structure_relaxed_by_dft": {"cubic_cell_side_angstrom": 10.666, "positions_angstrom": {"Hf": [[8.277, 2.658, 4.79], [2.865, 8.673, 9.241], [8.21, 7.189, 0.857], [2.889, 0.258, 6.784], [5.368, 9.513, 1.248], [0.591, 7.557, 2.414], [10.405, 7.646, 9.156], [5.11, 0.991, 9.255], [0.256, 0.727, 9.492], [4.439, 6.519, 0.903], [2.765, 5.417, 8.413]], "Nb": [[5.322, 8.621, 4.411], [1.475, 5.101, 0.786], [8.891, 10.374, 2.218], [1.318, 0.216, 2.007], [4.076, 3.215, 6.22], [1.314, 7.899, 6.127]], "O": [[1.07, 4.609, 9.523], [2.991, 0.47, 2.733], [10.35, 8.101, 7.087], [9.509, 5.93, 8.422], [1.466, 9.102, 1.472], [8.941, 7.295, 4.892], [3.896, 8.447, 0.245], [5.986, 9.761, 9.824], [2.461, 3.676, 7.31], [9.287, 10.16, 5.807], [9.025, 0.159, 8.823], [8.511, 0.936, 3.623], [8.978, 4.619, 5.395], [1.664, 7.05, 9.136], [7.031, 9.233, 4.823], [2.631, 8.863, 7.143], [8.386, 5.27, 0.078], [8.382, 5.93, 2.565], [4.466, 1.751, 7.427], [3.199, 5.269, 10.453], [7.297, 3.419, 1.38], [4.536, 2.436, 2.521], [2.864, 1.89, 5.423], [4.562, 8.192, 2.743], [9.248, 8.384, 2.108], [6.773, 0.524, 7.955], [4.504, 0.56, 0.571], [3.442, 10.55, 8.749], [4.197, 7.113, 8.571], [0.494, 5.38, 2.623], [8.61, 8.352, 9.887], [4.198, 10.19, 5.276], [1.2, 1.315, 7.755], [7.835, 2.729, 6.749], [0.83, 9.449, 9.39], [6.328, 6.888, 4.15], [7.349, 10.093, 1.32], [9.678, 2.378, 9.468], [10.63, 9.921, 3.277], [1.312, 10.231, 5.592], [6.692, 2.214, 9.758], [2.345, 6.633, 1.609], [10.343, 3.926, 0.732], [2.141, 3.559, 1.748], [10.534, 6.769, 0.443], [7.265, 8.418, 7.479], [1.928, 6.281, 6.695], [1.284, 7.708, 4.285], [4.603, 4.899, 7.337], [7.965, 3.964, 8.772], [7.021, 4.095, 3.99], [10.129, 2.002, 5.598], [10.323, 3.823, 7.537], [10.046, 0.414, 0.93], [1.736, 1.186, 0.339], [4.105, 4.405, 4.739], [9.539, 3.357, 3.246], [6.295, 7.589, 0.953], [4.056, 2.695, 10.099], [4.717, 7.56, 5.953], [5.533, 10.457, 3.151], [5.7, 5.368, 10.257], [4.946, 5.211, 2.269], [1.152, 3.9, 4.963], [5.452, 2.223, 4.929], [0.732, 1.61, 3.305], [7.09, 5.859, 6.657]], "Ti": [[8.814, 4.276, 1.827], [6.848, 4.083, 10.353], [8.546, 4.824, 7.145], [0.771, 3.576, 3.31], [0.831, 2.936, 6.598], [4.444, 0.952, 3.97], [8.398, 8.643, 5.954], [10.574, 0.357, 4.829], [5.243, 3.912, 3.407], [7.777, 5.936, 4.388], [5.415, 6.601, 7.25], [8.015, 1.9, 8.434], [3.466, 2.087, 0.939], [9.885, 4.264, 9.56], [7.492, 9.628, 8.828]]}}, "run_times": ["melt and quench on the learned potential PET-MAD-S 1.6 (with VASP's single points, to correct its pressure), 6 runs (96 to 103 atoms): 7,635 to 8,369 s each on 4 vCPUs (AMD EPYC).", "r²SCAN+rVV10 relaxation in VASP, 6 runs (96 to 103 atoms): 382 to 4,881 s each on 16 vCPUs (AMD EPYC, Intel Xeon).", "r²SCAN response to a field in VASP, 4 runs (96 to 100 atoms): 1,970 to 2,604 s each on 16 vCPUs (AMD EPYC, Intel Xeon).", "r²SCAN+rVV10 force constants in VASP, 4 runs (96 to 100 atoms): 561 to 4,580 s each on 16 vCPUs (AMD EPYC, Intel Xeon).", "r²SCAN+rVV10 elastic constants in VASP, 5 runs (96 to 103 atoms): 1,435 to 2,971 s each on 16 vCPUs (AMD EPYC, Intel Xeon).", "HSE06 levels in VASP, 4 runs (96 to 100 atoms): 334 to 382 s each on 16 vCPUs (AMD EPYC, Intel Xeon).", "r²SCAN optical spectrum in VASP, 4 runs (96 to 100 atoms): 488 to 1,977 s each on 16 vCPUs (AMD EPYC, Intel Xeon).", "r²SCAN+rVV10 elastic constants in VASP, with no result: 1,617 s on 16 vCPUs (AMD EPYC)."]}